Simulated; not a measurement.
{"formula": "La8CoRuRh2", "space_group": "P2/m", "property": "surface energy and work function", "of": {"face": "(1 0 -1)", "termination": "2 La, with 2 La at 1.62 Å and CoRuRh2 at 1.81 Å beneath it as cut"}, "method": {"name": "r²SCAN on a slab", "program": "dft", "known_error": "In our r²SCAN tests, work functions were 0.2 eV too low on average and up to 0.7 (37 faces of 16 crystals), and five elements' mean surface energies within 21% of measurement; compounds' are untested."}, "notes": ["The surface stress is rough: in our test on one face of a metal, it went from 0.8 to 1.9 N/m with the mesh and the thickness.", "The cut breaks 4.9 La–La (4.04 Å) and 4.9 La–Rh (2.95 Å) bonds per nm², for the two new faces together.", "The slab is bare and stoichiometric. A learned potential (PET-OMat) chose its cut and starting positions, from which r²SCAN relaxed it. A reconstruction may have been missed, and no other thickness was tried.", "The remaining notes are on the crystal's structure and ground state.", "r²SCAN puts the magnetic metals Cr, Fe and Co too low in energy beside many of their compounds, so one that has been made can seem unstable, most of all where that element is among its competing phases."], "values": {"surface_energy_J_per_m2": 0.66, "work_function_eV": 2.6, "tensile_surface_stress_averaged_over_directions_N_per_m": 1.3, "outer_atoms_move_out_from_slab_middle_A": {"La": -0.17}}, "structure": {"cell": {"a": 6.724, "b": 8.476, "c": 6.755, "beta": 89.74}, "sites": [["La", "2m", 0.2807, 0, 0.3194], ["La", "2n", 0.2807, 0.5, 0.3218], ["La", "4o", 0.2079, 0.2446, 0.8272], ["Co", "1a", 0, 0, 0], ["Ru", "1b", 0, 0.5, 0], ["Rh", "2l", 0.5, 0.2483, 0.5]], "relaxed_in": "r²SCAN", "starting_structure": "a calculated one from the Alexandria database", "slab": {"atoms": 36, "thickness_A": 14.3, "surface_cell": {"a": 8.48, "b": 9.55, "gamma": 90.0}}}, "ground_state": {"method": "r²SCAN", "program": "dft", "energy_above_hull_meV_per_atom": 51, "magnetic_order": "none"}, "run_times": {"this_property": ["The learned potential PET-OMat, first guess at the structure, which DFT may not use (12 atoms): 13 s on 4 vCPUs (AMD EPYC).", "The learned potential PET-OMat, screening and relaxations of candidate slabs, 3 runs (at most 112 atoms): from 49 s (1 face) to 4.2 min (13 faces) on 16 vCPUs (AMD EPYC), summing to 6.3 min.", "r²SCAN relaxation in a fixed cell, 6 runs (cell with vacuum): from 68 s (24 atoms, 36 k-points, 5 steps) to 11 min (48 atoms, 18 k-points, 7 steps) on 16 vCPUs, summing to 26 min.", "r²SCAN single point, 10 runs: from 33 s (12 atoms, 576 k-points) to 3.5 min (48 atoms, 40 k-points, cell with vacuum) on 16 vCPUs, summing to 20 min.", "Together these used 14 vCPU-hours.", "These runs were for 6 cuts of its faces together."]}}